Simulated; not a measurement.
{"formula": "SrPt5Ge3", "space_group": "Cmcm", "property": "orbital make-up of the electronic states", "method": {"name": "r²SCAN, with Löwdin's projections of the states", "program": "our DFT code", "known_error": "In our tests on 61 crystals, our DFT code and VASP agreed within 0.05 eV on a centre and 1 point on a share nine times in ten, but another choice of orbitals often changes a share by 10 to 60% of itself, and typically moves a centre by 0.1 eV, or by 0.3 for an early metal's d and 0.7 for a metal's p."}, "notes": ["Our DFT code projects the states on free atoms' orbitals, made orthogonal by Löwdin's method, and our own script averages over energy, so counts and shares are approximate.", "A shell's centre is the mean energy of the middle 80% of its filled states, over all its element's atoms, and its marks are the means around their 10% and 90% points. Its count includes its share of the bonds, so a formally empty shell has one too.", "Energies are from the Fermi level, and states are counted down to −12 eV, or −17 for Ge 4s and Ge 4p. A shell may have gaps between its marks, so its centre is a mean and needn't be a level. Weight in a distant band can pull a mark far out, and the centre too.", "Densities of states are of both spins, and are converged to about 5%, except beside narrow peaks and in dips. Those at the Fermi level are averaged over about 0.1 eV, so beside a steep edge they take in its tail.", "The rest of the states lies in shells that aren't named, such as most elements' outer s, or in no orbital, as between the atoms. Most metals' empty p shells aren't projected on, so their neighbours' counts and shares take in part of that weight.", "The empty d shell of Sr is projected on for the shares, and not for the counts.", "The d shell of Sr is wide enough to take in part of the neighbours' states, so its weight at the Fermi level can be too high.", "These states are calculated without spin–orbit coupling, which would split Pt 5d."], "caution": "The crystal's structure or ground state is in some doubt; see the notes after the results.", "structure": {"cell": {"a": 3.99, "b": 12.901, "c": 12.927}, "sites": [["Sr", "4c", 0, 0.1556, 0.25], ["Pt", "4a", 0, 0, 0], ["Pt", "8f", 0, 0.2031, 0.576], ["Pt", "8f", 0, 0.4506, 0.1446], ["Ge", "4c", 0, 0.8861, 0.25], ["Ge", "8f", 0, 0.3826, 0.5409]], "relaxed_in": "r²SCAN", "starting_structure": "a calculated one from the Alexandria database"}, "values": {"filled_shells": {"Pt 5d": {"electrons_per_atom": 9.0, "centre_eV": -3.65, "lower_mark_eV": -6.1, "upper_mark_eV": -1.6}, "Ge 4s": {"electrons_per_atom": 1.5, "centre_eV": -9.52, "lower_mark_eV": -11.5, "upper_mark_eV": -2.8}, "Ge 4p": {"electrons_per_atom": 2.9, "centre_eV": -4.33, "lower_mark_eV": -7.0, "upper_mark_eV": -0.8}}, "states_at_the_fermi_level_per_eV_per_atom": 0.35, "mean_states_per_eV_per_atom_in_ranges_from_the_fermi_level": {"−1.5 to 0 eV": 0.49, "−0.3 to 0 eV": 0.37, "0 to 0.3 eV": 0.33, "0 to 1.5 eV": 0.32}, "shares_at_the_fermi_level_percent": {"Pt 5d": 46, "Ge 4p": 31, "Sr 4d": 8, "Ge 4s": 5, "the rest": 10}, "states_at_the_fermi_level_per_eV_per_atom_of_its_element": {"Sr 4d": 0.24, "Pt 5d": 0.29, "Ge 4s": 0.056, "Ge 4p": 0.33}}, "ground_state": {"method": "r²SCAN", "program": "our DFT code", "energy_above_hull_meV_per_atom": 8, "magnetic_order": "none"}, "notes_on_the_results": {"notes": ["Within 1.5 eV of the Fermi level the density of states, per eV and atom and averaged over about 0.1 eV, is highest (0.89) at −1.35 eV. Within 1.5 eV of the Fermi level it is lowest (0.28) at +0.40 eV.", "The remaining notes are on the crystal's structure and ground state.", "The crystal lies 8 meV per atom above another structure of this formula, one built by analogy with a form of CePt₅Ge₃, in space group Pnma."]}, "run_times": {"this_property": ["Our DFT code, r²SCAN single point with density of states, 2 runs (18 atoms, 243 k-points, 1,445-point k-mesh for the density of states): 82 s to 1.8 min each on 16 vCPUs.", "Of these, the runs added for the analysis of the shells (methods run: r²SCAN) used 22 vCPU-minutes.", "Of these, the runs added for the analysis of the Fermi level (methods run: r²SCAN) used 29 vCPU-minutes.", "A calculation may also rest on runs that weren't added for it."]}}